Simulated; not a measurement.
{"title": "Mg(C₅H₅)₂(g) + H* → MgC₅H₅* + C₅H₆(g), at a surface N adatom on H-covered InN(0001)-2×2 with N adatoms", "sort": "exchange with a surface group", "process": "epitaxy on InN from the vapour, or its doping, pretreatment or contamination", "equation": "Mg(C₅H₅)₂(g) + H* → MgC₅H₅* + C₅H₆(g)", "surface": "H-covered InN(0001)-2×2 with N adatoms: the face that ends in In, with one adatom over a hollow and one rest atom in each 2×2 unit. Each dangling bond bears H. The site is a surface N atom. In the equation, * marks a group on the surface.", "molecules": ["magnesocene"], "series": [{"series": "exchange with a surface group, as the reaction changes (crystal: InN; face: (0001)-2×2 with N adatoms; cover of the other sites: H; at a surface N adatom)", "what_changes": "the reaction", "here": "Mg(C₅H₅)₂(g) + H* → MgC₅H₅* + C₅H₆(g)"}, {"series": "exchange with a surface group, as the crystal changes (reaction: Mg(C₅H₅)₂(g) + H* → MgC₅H₅* + C₅H₆(g); face: (0001)-2×2 with N adatoms; cover of the other sites: H; at a surface N adatom)", "what_changes": "the crystal", "here": "InN"}, {"series": "exchange with a surface group, as the face changes (reaction: Mg(C₅H₅)₂(g) + H* → MgC₅H₅* + C₅H₆(g); crystal: InN; cover of the other sites: H)", "what_changes": "the face", "here": "(0001)-2×2 with N adatoms, at a surface N adatom"}], "method": {"slab": "The slab has 8 atomic layers, and was built at the bulk's r²SCAN+rVV10 lattice constants. Its lowest two layers are held, as is the underside's ending of H on three dangling bonds in four and BF₃ on the fourth. The top's reconstruction and cover were chosen, and weren't tested against others. For this record DFT relaxed all but the 45 held atoms of the slab's 126 (In₄₈B₃N₅₁H₁₅F₉), in a periodic cell of 12.25 by 12.25 Å at 120° (1.30 nm²) that is 30 Å high.", "dft": "Plane-wave PAW DFT in our DFT code, with a cutoff of 570 eV (around which the plane waves fade out), a 2×2 mesh of k-points shifted from Γ by 0.5 and 0.5 of a step, Gaussian smearing of 0.02 eV and a dipole correction. Each gas is one molecule in a box, at the same cutoff. Structures were converged on r²SCAN+rVV10's own forces, to 0.03 eV/Å unless a doubt says otherwise, by our optimiser, in which a learned potential only chooses the next point. Each energy is then a single point with a search for lower electronic states, magnetic ones included. The values in HSE06-D3(BJ), rev-vdW-DF2 and RPBE are such single points on r²SCAN+rVV10's structures, and not those methods' own minima or saddles. RPBE has no dispersion term, so can put a state that dispersion binds, as it does a large adsorbed molecule, far too high.", "search": "Paths were searched with the potential PET-MAD (PET-MAD-S 1.6, learned from r²SCAN without spin), with D3(BJ) added. From 1 choice of reacting atoms it relaxed 112 poses with the bonds half made, tried to climb from 16 of them to saddles, and drove the bonds from 10 other starts, and found 21 paths, repeats included. 4 of the lowest paths were then tried in DFT. The record gives one that runs downhill from the gas if there is one, and otherwise the lowest, preferring those without side reactions. Each saddle has a negative curvature in DFT, and was followed down on both sides. A lower path, or another reaction altogether, may exist. Any barrier between the gas and the path's start wasn't searched for in DFT.", "zero_point_terms": "They are harmonic, from the vibrations of 16 atoms at and around the reacting bonds, with all the others held. Each is for r²SCAN+rVV10's own states, and needn't suit a method whose value is between others. None is given for a value whose free molecule isn't wholly among those atoms.", "warnings": "The optimiser's points go through the program's interface for dynamics, which can warn of a trajectory's energy whenever the search jumps to an unrelated structure. A real change of electronic state at a given structure shows against its single point, and is then listed as a doubt."}, "known_errors": ["This sort of step hasn't been checked against measurements. Where 17 of our saddles' energies from the gas were set against experiments, mostly for small molecules on silicon and metals, r²SCAN+rVV10 was off by 0.38 eV on average (70% of their mean size), and too low in 16. On the same structures the error was 0.30 eV (55%) in rev-vdW-DF2, 0.28 eV (51%) in RPBE.", "In 94 random steps of this kind, a second search with two to four times the tries found a path more than 0.1 eV lower, or one with no barrier, in 6, where barriers averaged 1.0 eV. Six slower ones hadn't ended, and neither search can find a mechanism that wasn't among its routes.", "On our structures, mostly of non-metals, VASP's single points repeated 133 of r²SCAN+rVV10's barriers to 0.008 eV on average (1% of their mean size), and 159 reaction energies to 0.012 eV (1%). A finer k-mesh moved such values by under 0.01 eV on average (under 1%), and by 0.17 eV at most.", "Energies are electronic ones, extrapolated to no smearing, with no zero-point, thermal or entropy terms and no spin–orbit coupling. They hold for this slab and coverage, and the slab's size wasn't varied for this case."], "doubts": ["Some of these results are doubtful; see the notes after them."], "reacting_bonds": {"site_and_mechanism": "the molecule's C atom bonds to the surface group's H atom, and the rest of the molecule stays on the surface", "bonds_to_form": ["C128–H125"], "bonds_to_break": ["Mg127–C128", "N119–H125"], "pairs_that_the_search_drew_together": ["Mg127–N119"], "bonds_free_to_break_or_stay": ["Mg127–C129", "Mg127–C130", "Mg127–C131", "Mg127–C132"]}, "outcome": "One saddle was found on the path. The path's largest rise is from the adsorbed complex to the products apart.", "values": [{"quantity": "barrier, for a later part of the step", "definition": "The energy of the saddle less that of the adsorbed complex. The path itself starts 0.09 eV above the latter, and no barrier between those two was calculated.", "eV": {"r²SCAN+rVV10": 1.52, "HSE06-D3(BJ)": 1.63, "rev-vdW-DF2": 1.36, "RPBE": 1.37}, "agreement": "The slab's 3 methods with dispersion span 0.27 eV, or 18% of r²SCAN+rVV10's value.", "zero_point_term_to_add_eV": {"r²SCAN+rVV10": -0.13}}, {"quantity": "saddle's energy from the gas, for a later part of the step", "definition": "The energy of the saddle less that of the reactants apart. It's negative where the saddle lies below the gas's level.", "eV": {"r²SCAN+rVV10": 0.32, "HSE06-D3(BJ)": 0.18, "rev-vdW-DF2": 0.4, "RPBE": 1.75}, "agreement": "The slab's 3 methods with dispersion agree on the sign, and span 0.22 eV, or 69% of r²SCAN+rVV10's value. RPBE, without dispersion, has the same sign as r²SCAN+rVV10."}, {"quantity": "reverse barrier, for a part of the step", "definition": "The energy of the saddle less that of the path's end.", "eV": {"r²SCAN+rVV10": 0.31, "HSE06-D3(BJ)": 0.36, "rev-vdW-DF2": 0.35, "RPBE": 0.52}, "agreement": "The slab's 3 methods with dispersion span 0.05 eV, or 16% of r²SCAN+rVV10's value.", "zero_point_term_to_add_eV": {"r²SCAN+rVV10": -0.12}}, {"quantity": "largest rise", "definition": "Each method's own largest rise from one state to a later one, between the reactants and the products, among the states that it calculated. In r²SCAN+rVV10 it's from the adsorbed complex to the products apart.", "eV": {"r²SCAN+rVV10": 1.95, "HSE06-D3(BJ)": 2.06, "rev-vdW-DF2": 1.56, "RPBE": 1.75}, "agreement": "The slab's 3 methods with dispersion span 0.50 eV, or 26% of r²SCAN+rVV10's value.", "zero_point_term_to_add_eV": {"r²SCAN+rVV10": -0.04}}, {"quantity": "adsorption energy", "definition": "The energy of the adsorbed complex less that of the reactants apart. It's negative where the gas binds. The value includes a change of the surface's own, in which In6–N119 parted. In that state a ligand has slipped on its centre (Mg127–C138, Mg127–C139 and Mg127–C142 parted). Only places near the reacting sites were searched.", "eV": {"r²SCAN+rVV10": -1.2, "HSE06-D3(BJ)": -1.44, "rev-vdW-DF2": -0.96, "RPBE": 0.38}, "agreement": "The slab's 3 methods with dispersion agree on the sign, and span 0.48 eV, or 40% of r²SCAN+rVV10's value. RPBE, without dispersion, has the opposite sign to r²SCAN+rVV10."}, {"quantity": "reaction energy", "definition": "The energy of the products apart less that of the reactants apart. It's negative where the step releases energy. The surface after was relaxed from this path's end, and may not be in its lowest form.", "eV": {"r²SCAN+rVV10": 0.75, "HSE06-D3(BJ)": 0.61, "rev-vdW-DF2": 0.6, "RPBE": 0.73}, "agreement": "The slab's 3 methods with dispersion agree on the sign, and span 0.15 eV, or 20% of r²SCAN+rVV10's value. RPBE, without dispersion, has the same sign as r²SCAN+rVV10."}, {"quantity": "reaction energy before anything leaves", "definition": "The energy of the path's end less that of the reactants apart.", "eV": {"r²SCAN+rVV10": 0.01, "HSE06-D3(BJ)": -0.18, "rev-vdW-DF2": 0.06, "RPBE": 1.23}, "agreement": "The slab's 3 methods with dispersion disagree on the sign, and span 0.24 eV."}, {"quantity": "desorption energy of what leaves", "definition": "The energy of the products apart less that of the path's end. It includes the surface's relaxation afterwards, and no barrier to it was searched for.", "eV": {"r²SCAN+rVV10": 0.74, "HSE06-D3(BJ)": 0.79, "rev-vdW-DF2": 0.54, "RPBE": -0.51}, "agreement": "The slab's 3 methods with dispersion agree on the sign, and span 0.25 eV, or 34% of r²SCAN+rVV10's value. RPBE, without dispersion, has the opposite sign to r²SCAN+rVV10.", "zero_point_term_to_add_eV": {"r²SCAN+rVV10": -0.03}}], "notes": ["No rate is given, since the barrier or the vibrations that were calculated don't support one."], "states": {"about": "All of these are r²SCAN+rVV10's, unless a key names another method. An atom's number is its place in the cell, and a bonded neighbour is any atom within about 1.3 times the sum of the covalent radii, which at a saddle can be a mere contact. Energies count from the surface before the step, with any arriving gas far away. An imaginary wavenumber is from DFT's curvature along a direction that the optimiser's model gave, so its size is a lower limit. Stiff vibrations are the harmonic ones above 1300 cm⁻¹, of the atoms around the reacting bonds alone. A slab's gap and edges are those of the whole thin slab at its k-points, surface states and underside included, so they aren't the material's own. Those points omit Γ, so they can overstate even the slab's gap, and serve only to compare states. Where a molecule has no bound empty level, its LUMO is a state of its box. The dipole is the whole cell's, and is positive where its positive end is on top.", "in_order": [{"state": "the surface before the step", "is": "a minimum", "lengths_Å": {"N119–H125": 1.02}, "stiff_vibrations_per_cm": [3474], "bonded_neighbours_Å": {"N119": "H125 1.02, In10 2.25, In7 2.26, In6 2.26", "H125": "N119 1.02"}, "bader_charges_e": {"N119": -1.35, "H125": 0.35}, "gap_eV": {"r²SCAN+rVV10": 1.17, "HSE06-D3(BJ)": 1.77}, "band_edges_from_the_vacuum_eV": {"r²SCAN+rVV10": {"highest_filled": -5.23, "lowest_empty": -4.07}, "HSE06-D3(BJ)": {"highest_filled": -5.61, "lowest_empty": -3.83}}, "dipole_e_Å": 1.78}, {"state": "the arriving gas", "is": "a molecule of MgC₁₀H₁₀", "lengths_Å": {"Mg127–C128": 2.32, "Mg127–C129": 2.32, "Mg127–C130": 2.32, "Mg127–C131": 2.32, "Mg127–C132": 2.32}, "bonded_neighbours_Å": {"Mg127": "10 C at 2.32 to 2.32", "C128": "H133 1.08, C129 1.42, C132 1.42, Mg127 2.32", "C129": "H134 1.08, C128 1.42, C130 1.42, Mg127 2.32", "C130": "H135 1.08, C131 1.42, C129 1.42, Mg127 2.32", "C131": "H136 1.08, C132 1.42, C130 1.42, Mg127 2.32", "C132": "H137 1.08, C131 1.42, C128 1.42, Mg127 2.32"}, "bader_charges_e": {"Mg127": 1.71, "C128": -0.2, "C129": -0.2, "C130": -0.2, "C131": -0.2, "C132": -0.2}, "homo_lumo_gap_eV": {"r²SCAN+rVV10": 5.24, "HSE06-D3(BJ)": 5.38}}, {"state": "the adsorbed complex", "is": "a minimum off the path, the lowest that was found with the gas whole, which may lie at another site", "energy_eV": -1.2, "lengths_Å": {"Mg127–C128": 2.42, "Mg127–C129": 2.37, "Mg127–C130": 2.37, "Mg127–C131": 2.39, "Mg127–C132": 2.42, "Mg127–N119": 2.01, "C142–In6": 2.58}, "bonded_neighbours_Å": {"In6": "N17 2.16, N20 2.16, N16 2.20, C142 2.58, C138 2.73", "N119": "H125 1.03, Mg127 2.01, In7 2.24, In10 2.25", "Mg127": "N119 2.01, C130 2.37, C129 2.37, C141 2.38, C140 2.38, C131 2.39, C128 2.42, C132 2.42", "C128": "H133 1.08, C129 1.41, C132 1.42, Mg127 2.42", "C129": "H134 1.08, C128 1.41, C130 1.42, Mg127 2.37", "C130": "H135 1.08, C131 1.41, C129 1.42, Mg127 2.37", "C131": "H136 1.08, C130 1.41, C132 1.42, Mg127 2.39", "C132": "H137 1.08, C128 1.42, C131 1.42, Mg127 2.42", "C142": "H147 1.08, C141 1.42, C138 1.43, In6 2.58"}, "bader_charges_e": {"In6": 1.51, "N119": -1.53, "Mg127": 1.7, "C128": -0.17, "C129": -0.2, "C130": -0.18, "C131": -0.19, "C132": -0.21, "C142": -0.19, "sum over the atoms from the gas": 0.15}, "gap_eV": {"r²SCAN+rVV10": 1.22, "HSE06-D3(BJ)": 1.83}, "dipole_e_Å": 1.64, "other_bonds_since_the_reactants": "In6–C138 and In6–C142 formed, and In6–N119, Mg127–C138, Mg127–C139 and Mg127–C142 parted"}, {"state": "the path's start", "is": "a minimum", "energy_eV": -1.11, "lengths_Å": {"C128–H125": 2.62, "Mg127–C128": 3.13, "N119–H125": 1.03, "Mg127–N119": 2.0, "Mg127–C129": 2.4, "Mg127–C130": 2.37, "Mg127–C131": 3.09, "Mg127–C132": 3.5}, "other_bonds_since_the_reactants": "In6–N119 parted"}, {"state": "the saddle", "is": "a saddle", "energy_eV": 0.32, "lengths_Å": {"C128–H125": 1.28, "Mg127–C128": 2.98, "N119–H125": 1.61, "Mg127–N119": 2.0, "Mg127–C129": 2.42, "Mg127–C130": 2.69, "Mg127–C131": 3.45, "Mg127–C132": 3.64}, "angles_deg": {"Mg127–C128–H125": 46, "N119–H125–C128": 165}, "imaginary_wavenumber_per_cm": 742, "bonded_neighbours_Å": {"N119": "Mg127 2.00, In10 2.26, In7 2.27, In6 2.37", "H125": "C128 1.28", "Mg127": "N119 2.00, C140 2.36, C139 2.37, C138 2.37, C141 2.38, C142 2.40, C129 2.42, C130 2.69", "C128": "H133 1.08, H125 1.28, C132 1.45, C129 1.46", "C129": "H134 1.08, C130 1.38, C128 1.46, Mg127 2.42", "C130": "H135 1.08, C129 1.38, C131 1.44, Mg127 2.69", "C131": "H136 1.08, C132 1.37, C130 1.44", "C132": "H137 1.08, C131 1.37, C128 1.45"}, "bader_charges_e": {"N119": -1.64, "H125": 0.25, "Mg127": 1.7, "C128": -0.14, "C129": -0.21, "C130": -0.12, "C131": -0.06, "C132": -0.07}, "gap_eV": {"r²SCAN+rVV10": 1.18, "HSE06-D3(BJ)": 1.76}, "dipole_e_Å": 1.98}, {"state": "the path's end", "is": "a minimum", "energy_eV": 0.01, "lengths_Å": {"C128–H125": 1.1, "Mg127–C128": 3.43, "N119–H125": 3.11, "Mg127–N119": 1.95, "Mg127–C129": 2.58, "Mg127–C130": 2.78, "Mg127–C131": 3.65, "Mg127–C132": 3.97}, "bonded_neighbours_Å": {"N119": "Mg127 1.95, In7 2.24, In10 2.25, In6 2.28", "H125": "C128 1.10", "Mg127": "N119 1.95, C139 2.36, C138 2.37, C140 2.38, C142 2.40, C141 2.41, C129 2.58", "C128": "H133 1.10, H125 1.10, C132 1.49, C129 1.49", "C129": "H134 1.08, C130 1.36, C128 1.49, Mg127 2.58", "C130": "H135 1.08, C129 1.36, C131 1.46", "C131": "H136 1.08, C132 1.35, C130 1.46", "C132": "H137 1.08, C131 1.35, C128 1.49"}, "bader_charges_e": {"N119": -1.69, "H125": 0.08, "Mg127": 1.69, "C128": 0.01, "C129": -0.17, "C130": -0.09, "C131": -0.04, "C132": -0.05}, "gap_eV": {"r²SCAN+rVV10": 1.17, "HSE06-D3(BJ)": 1.77}, "dipole_e_Å": 2.23}, {"state": "the surface after the step", "is": "a minimum", "lengths_Å": {"Mg127–N119": 1.93}, "bonded_neighbours_Å": {"N119": "Mg127 1.93, In10 2.24, In7 2.25, In6 2.27", "Mg127": "N119 1.93, C139 2.30, C138 2.30, C140 2.30, C142 2.32, C141 2.32"}, "bader_charges_e": {"N119": -1.73, "Mg127": 1.68}, "gap_eV": {"r²SCAN+rVV10": 1.16, "HSE06-D3(BJ)": 1.76}, "band_edges_from_the_vacuum_eV": {"r²SCAN+rVV10": {"highest_filled": -5.16, "lowest_empty": -4.01}, "HSE06-D3(BJ)": {"highest_filled": -5.54, "lowest_empty": -3.78}}, "dipole_e_Å": 1.83}, {"state": "the leaving gas", "is": "a molecule of C₅H₆", "lengths_Å": {"C128–H125": 1.1}, "bonded_neighbours_Å": {"H125": "C128 1.10", "C128": "H133 1.10, H125 1.10, C132 1.50, C129 1.50", "C129": "H134 1.08, C130 1.35, C128 1.50", "C130": "H135 1.08, C129 1.35, C131 1.46", "C131": "H136 1.08, C132 1.35, C130 1.46", "C132": "H137 1.08, C131 1.35, C128 1.50"}, "bader_charges_e": {"H125": 0.03, "C128": 0.02, "C129": -0.05, "C130": -0.04, "C131": -0.04, "C132": -0.05}, "homo_lumo_gap_eV": {"r²SCAN+rVV10": 4.15, "HSE06-D3(BJ)": 5.0}}]}, "structures": {"about": "Positions in Å of the reacting groups and the atoms that hold them, with the vacuum along +z. The slab is periodic in its plane, so two bonded atoms may be printed a cell apart. The minima and saddles are r²SCAN+rVV10's.", "the path's start": "In6 4.12 3.52 17.13; In7 1.14 5.40 17.52; In10 3.96 6.99 17.34; N119 2.88 5.93 18.90; H125 2.42 6.67 19.44; Mg127 2.99 4.53 20.34; C128 0.56 6.28 21.24; C129 1.16 5.12 21.77; C130 0.78 4.01 20.97; C131 -0.07 4.51 19.95; C132 -0.22 5.90 20.14; H133 0.67 7.29 21.62; H134 1.73 5.06 22.69; H135 0.94 2.97 21.17; H136 -0.65 3.87 19.29; H137 -0.85 6.57 19.57; C138 5.29 4.18 20.97; C139 4.45 3.72 22.01; C140 3.74 2.58 21.54; C141 4.15 2.32 20.22; C142 5.11 3.31 19.86; H143 5.98 5.01 21.01; H144 4.37 4.16 22.99; H145 3.01 2.01 22.10; H146 3.82 1.48 19.62; H147 5.78 3.29 19.01", "the saddle": "In6 4.01 3.68 17.28; In7 1.19 5.30 17.35; In10 3.99 6.91 17.35; N119 3.04 5.34 18.67; H125 2.28 6.26 19.76; Mg127 3.24 4.27 20.35; C128 1.54 6.70 20.70; C129 1.81 5.67 21.71; C130 0.87 4.67 21.56; C131 -0.10 5.08 20.59; C132 0.25 6.33 20.14; H133 1.83 7.73 20.84; H134 2.62 5.70 22.42; H135 0.84 3.74 22.11; H136 -0.96 4.50 20.29; H137 -0.29 6.95 19.43; C138 5.26 3.78 21.49; C139 4.19 3.29 22.28; C140 3.54 2.27 21.56; C141 4.23 2.10 20.33; C142 5.29 3.03 20.30; H143 5.96 4.56 21.77; H144 3.92 3.64 23.27; H145 2.69 1.69 21.89; H146 3.99 1.36 19.58; H147 6.03 3.16 19.51", "the path's end": "In6 4.00 3.69 17.29; In7 1.21 5.30 17.36; In10 3.98 6.89 17.36; N119 3.05 5.28 18.62; H125 1.67 7.33 20.49; Mg127 3.26 4.44 20.37; C128 0.95 6.85 21.16; C129 1.48 5.62 21.82; C130 0.71 4.56 21.47; C131 -0.35 5.01 20.57; C132 -0.22 6.34 20.39; H133 0.67 7.62 21.89; H134 2.28 5.62 22.55; H135 0.83 3.54 21.81; H136 -1.10 4.36 20.15; H137 -0.86 6.99 19.80; C138 5.26 4.00 21.55; C139 4.17 3.58 22.37; C140 3.53 2.50 21.72; C141 4.23 2.24 20.51; C142 5.29 3.16 20.41; H143 5.95 4.80 21.77; H144 3.91 3.98 23.33; H145 2.69 1.93 22.09; H146 3.99 1.45 19.81; H147 6.02 3.24 19.62"}, "notes_on_the_results": {"doubts": ["At the path's start Mg127–C128 parted already. No saddle was located for that, and one may lie higher.", "One of the potential's lowest adsorbed complexes reacted as DFT relaxed it, by this step or another, so there may be a way with no barrier, or a deeper well before the saddle.", "The path starts where Mg127–C131 and Mg127–C132 parted already. No path up to there was converged, so a higher saddle may come first."]}, "run_times": ["relaxations with the learned potential PET-MAD and D3(BJ) (126 atoms): 28 s on 8 vCPUs (Intel Xeon).", "search for the step's paths with the learned potential PET-MAD and D3(BJ) (147 atoms): 5,712 s on 16 vCPUs (AMD EPYC).", "r²SCAN+rVV10 relaxation in our DFT code, with the learned potential PET-MAD choosing the steps, 5 runs (126 to 147 atoms): 95 to 488 s each on 16 vCPUs (AMD EPYC, Intel Xeon).", "r²SCAN+rVV10 single point in our DFT code, with a search for lower electronic states, 8 runs (126 to 147 atoms): 188 to 686 s each on 16 vCPUs (AMD EPYC, Intel Xeon).", "r²SCAN+rVV10 relaxation of a molecule in our DFT code, with the learned potential PET-MAD choosing the steps, 2 runs (11 to 21 atoms): 51 to 84 s each on 8 vCPUs (AMD EPYC, Intel Xeon).", "r²SCAN+rVV10 single point of a molecule in our DFT code, with a search for lower electronic states, 2 runs (11 to 21 atoms): 54 to 128 s each on 8 vCPUs (AMD EPYC, Intel Xeon).", "r²SCAN+rVV10 search for saddles and their ends in our DFT code, with the learned potential PET-MAD choosing the steps, 3 runs (147 atoms): 1,114 to 6,021 s each on 16 vCPUs (AMD EPYC, Intel Xeon).", "rev-vdW-DF2 single point of a molecule in our DFT code, with a search for lower electronic states, 2 runs (11 to 21 atoms): 33 to 61 s each on 8 vCPUs (AMD EPYC, Intel Xeon).", "RPBE single point of a molecule in our DFT code, with a search for lower electronic states, 2 runs (11 to 21 atoms): 18 to 34 s each on 8 vCPUs (AMD EPYC, Intel Xeon).", "HSE06-D3(BJ) single point of a molecule in our DFT code, with a search for lower electronic states (21 atoms): 14 s on one H200.", "HSE06-D3(BJ) single point of a molecule in our DFT code, with a search for lower electronic states (11 atoms): 79 s on 8 vCPUs (Intel Xeon).", "rev-vdW-DF2 single point in our DFT code, with a search for lower electronic states (126 atoms): 379 s on 16 vCPUs (Intel Xeon).", "RPBE single point in our DFT code, with a search for lower electronic states (126 atoms): 162 s on 16 vCPUs (AMD EPYC).", "HSE06-D3(BJ) single point in our DFT code, with a search for lower electronic states (126 atoms): 1,490 s on 16 vCPUs (AMD EPYC).", "rev-vdW-DF2 single points on 4 structures in our DFT code, with a search for lower electronic states (147 atoms): 1,169 s on 16 vCPUs (Intel Xeon).", "RPBE single points on 4 structures in our DFT code, with a search for lower electronic states (147 atoms): 1,810 s on 16 vCPUs (Intel Xeon).", "a run of our DFT code that needed more memory (147 atoms): 4,788 s on 16 vCPUs (AMD EPYC).", "HSE06-D3(BJ) single points on 4 structures in our DFT code, with a search for lower electronic states (147 atoms): 3,554 s on 32 vCPUs (AMD EPYC).", "r²SCAN+rVV10 force constants by finite differences in our DFT code, 5 runs (126 to 147 atoms): 1,125 to 3,302 s each on 16 vCPUs (AMD EPYC, Intel Xeon).", "r²SCAN+rVV10 force constants by finite differences in our DFT code, 2 runs (11 to 21 atoms): 352 to 684 s each on 8 vCPUs (AMD EPYC, Intel Xeon)."]}